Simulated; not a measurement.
{"material": "amorphous SiO₂/largely crystalline HfO₂ with an oxide layer of 75% Nb and 25% Sr", "family": "dipole layers between amorphous silica and largely crystalline hafnia", "design": {"dopant": "Sr", "codopant": "Nb", "share": 75}, "added_cations_1e14_per_cm2": {"Nb": 5.44, "Sr": 1.81}, "method": "Learned potentials made this structure. NEP89 quenched the two films, and PET-MAD relaxed them, and then, with every mass set to 25 u, melted the middle of the stack at 5000 K, held it at 3200 K for 4.5 ps, cooled it to 1400 K in 9 ps and then to 100 K, and relaxed it. r²SCAN at 500 eV (PAW, Γ point, dipole correction) then relaxed it for up to 12 steps, towards 0.12 eV/Å. Atoms tagged 0 stayed where the potentials put them, and those tagged 2 moved as one body. The undoped stacks' and crystalline oxides' values were calculated beforehand in the DFT code, with the same PAW files. A threshold shift is the vacuum step of a blank, which is the same stack with a layer of HfO₂, less this stack's.", "check_against_measurements": "This method missed its check: for six elements, differences between mean shifts were 0.32 V off, where 0.25 was allowed and predicting no change gives 0.44. That supports a large change's direction, and not its size. The other quantities are unchecked. No measured shift was compared for Nb. Measured with Sr alone, in other stacks: the most negative of five caps of unknown dose (Kirsch et al., Applied Physics Letters, 2008), whose shifts were 0.25 to 0.6 V in size (Sivasubramani et al., VLSI Symposium 2007).", "limits": "There is no silicon channel, gate metal or fixed charge, and the layer was put at the interface by hand. The potentials have no explicit long-range electrostatics. PET-MAD's energies favour large dipoles more than r²SCAN's do, so it probably exaggerates differences between layers. The slab's free faces can set its gap. The melt's height is fixed by an assumed volume for each oxide, which the added thickness mostly repeats.", "note": "This is one small glass. Its step scatters from glass to glass by 0.6 to 1.2 V, depending on the layer, so only the mean of many is a prediction. A state's shares are as the DFT code divides it among the atoms, and another division would give other shares.", "zero_of_the_shifts": "The blank only adds HfO₂ to HfO₂, which should shift nothing, yet its vacuum step lies 0.26 ± 0.05 V from that of the stack with no layer, for an unknown cause. So the zero of these shifts is unsure by about that much, and those from the blank were mostly more negative than the measured ones.", "threshold_shift_of_all_cells_V": {"mean": -0.516, "standard_error": 0.071, "cells": 128, "mean_from_the_stack_with_no_layer": -0.252}, "r2SCAN": {"vacuum_step_hafnia_less_silica_eV": -0.88, "slab_gap_eV": 2.708, "highest_filled_state_shares": {"O": 0.95, "Si": 0.0, "Hf": 0.05, "Nb": 0.0, "Sr": 0.0}, "lowest_empty_state_shares": {"O": 0.34, "Si": 0.0, "Hf": 0.03, "Nb": 0.63, "Sr": 0.0}, "threshold_shift_V": -0.8, "largest_force_left_eV_per_angstrom": 0.094, "dopants": {"Nb": {"effective_coordination_number": 4.39, "oxygen_bond_angstrom": 1.904, "share_of_its_oxygens_on_Si": 0.12, "share_of_its_oxygens_on_Hf": 0.62}, "Sr": {"effective_coordination_number": 4.77, "oxygen_bond_angstrom": 2.504, "share_of_its_oxygens_on_Si": 0.27, "share_of_its_oxygens_on_Hf": 0.73}}, "Si_O_Si_bridges": 45, "oxygens_on_one_Si": 6, "O_O_bonds": 0}, "structure_from_the_learned_potentials": {"cell_angstrom": [10.5, 10.5, 30.0], "elements": "O O Si O O Si O Si Si O O O Si O O O O O O O O O O Si O O O O O Si Si O Si Si O O O O Si O O O O Si Si O Si Si Si O O Si Si O Si O O O Si O O O Si O Si O O Si O O O Si O O Hf O O O Hf O Hf O O O O O O Hf O O Hf O O O O O Hf O Hf O Hf O Hf O Hf Hf O Hf Hf Hf O Hf O O Hf O O Hf O Hf O Hf O O O O O O O O Hf Hf O Hf O O O O Hf O Hf O O O O O Nb O O O O O Nb O O O Sr O O Nb O O Nb Nb O Nb Sr O O", "tags": "1011100100000111101111000110011001011110001000101000001011010010000110101212212112111221121111211222112222122221212121221122122111121112222112121111111111111111111111111", "positions_angstrom": [[6.545, 7.506, 11.424], [4.267, 9.809, 8.917], [2.426, 1.556, 11.757], [10.209, 3.33, 13.898], [0.83, 1.918, 11.928], [1.011, 0.326, 6.87], [6.202, 9.382, 6.996], [7.374, 0.064, 12.13], [4.406, 6.244, 7.338], [1.91, 1.123, 5.768], [3.037, 5.492, 7.729], [6.726, 3.792, 5.309], [10.164, 8.204, 6.757], [1.144, 6.505, 10.072], [8.206, 0.664, 13.358], [1.32, 8.637, 12.945], [8.738, 3.067, 11.743], [7.624, 4.59, 7.727], [2.836, 0.217, 12.601], [6.118, 9.7, 12.75], [3.353, 2.782, 12.256], [2.753, 1.189, 10.201], [8.337, 10.475, 7.987], [10.288, 6.881, 9.298], [7.386, 8.302, 9.036], [1.857, 4.003, 9.466], [8.249, 9.485, 11.266], [5.408, 3.419, 7.59], [9.9, 5.67, 8.292], [2.641, 9.156, 12.146], [5.614, 8.156, 12.615], [10.489, 1.35, 7.575], [3.357, 1.663, 6.295], [1.55, 5.057, 10.657], [8.288, 2.269, 6.655], [0.34, 4.472, 11.548], [2.832, 5.259, 11.606], [5.581, 1.546, 17.624], [7.829, 8.074, 10.562], [9.252, 4.658, 5.805], [2.946, 2.609, 7.576], [0.332, 9.541, 6.144], [2.328, 9.159, 10.55], [2.288, 4.052, 7.904], [7.985, 3.82, 6.337], [8.599, 2.178, 9.291], [7.707, 2.591, 10.566], [4.647, 9.438, 7.376], [2.79, 10.254, 9.441], [0.233, 6.815, 6.122], [1.908, 10.267, 8.094], [6.268, 4.406, 8.58], [8.918, 1.454, 7.893], [4.84, 5.424, 5.973], [5.104, 5.869, 14.589], [10.433, 8.205, 8.371], [2.205, 4.326, 14.063], [6.634, 3.733, 10.032], [7.622, 9.087, 7.65], [9.124, 7.103, 10.435], [4.16, 0.255, 6.523], [5.475, 5.844, 8.547], [10.3, 3.14, 12.295], [4.175, 7.852, 7.129], [10.364, 5.351, 6.76], [8.543, 8.26, 6.597], [1.026, 4.237, 6.903], [3.231, 4.296, 12.854], [5.905, 7.176, 13.938], [4.233, 2.712, 5.379], [6.908, 1.298, 11.162], [5.255, 3.833, 5.994], [0.106, 7.823, 21.066], [6.68, 0.788, 24.631], [7.137, 2.994, 20.723], [6.683, 4.287, 24.641], [1.428, 0.786, 24.632], [3.948, 9.33, 15.294], [2.724, 9.528, 24.262], [8.09, 4.655, 20.312], [9.002, 2.259, 17.591], [9.45, 2.536, 22.872], [0.062, 6.121, 18.82], [1.344, 9.389, 15.913], [8.216, 9.411, 20.129], [9.121, 7.788, 24.684], [6.728, 6.034, 22.679], [4.223, 0.975, 19.236], [0.36, 4.228, 21.02], [6.725, 9.537, 22.674], [1.079, 6.106, 20.478], [0.926, 9.831, 18.664], [5.493, 7.708, 21.043], [3.326, 9.991, 20.189], [6.729, 2.544, 22.677], [0.433, 0.741, 21.05], [8.327, 0.347, 15.293], [1.476, 6.032, 22.679], [2.727, 2.531, 24.265], [6.68, 7.789, 24.632], [8.906, 5.515, 18.042], [2.043, 2.029, 15.984], [7.976, 9.534, 24.258], [4.196, 9.53, 22.872], [0.062, 0.785, 23.158], [7.977, 2.534, 24.262], [7.552, 6.766, 18.84], [7.977, 6.034, 24.264], [2.725, 6.029, 24.267], [0.062, 7.784, 23.158], [3.87, 7.782, 24.689], [1.082, 3.604, 15.528], [3.875, 4.28, 24.691], [8.633, 6.401, 16.354], [5.311, 7.782, 23.161], [2.516, 7.61, 20.417], [4.199, 6.032, 22.878], [1.225, 0.545, 17.13], [1.428, 7.781, 24.634], [0.065, 4.285, 23.162], [8.272, 1.822, 19.523], [1.29, 9.379, 20.51], [9.121, 0.782, 24.683], [9.448, 9.536, 22.866], [0.365, 2.076, 18.495], [3.869, 0.776, 24.685], [1.479, 2.541, 22.678], [9.612, 6.758, 13.438], [4.103, 6.492, 15.691], [9.819, 3.935, 16.739], [4.241, 8.18, 19.594], [5.316, 4.284, 23.166], [2.583, 5.042, 19.495], [1.098, 2.475, 20.366], [8.141, 0.168, 17.54], [4.201, 2.534, 22.878], [1.475, 9.532, 22.675], [9.124, 4.283, 24.685], [5.31, 0.782, 23.159], [5.902, 1.196, 20.432], [6.502, 6.041, 20.368], [1.432, 4.284, 24.64], [3.023, 7.592, 17.768], [9.449, 6.034, 22.875], [4.977, 6.373, 18.892], [10.011, 1.154, 16.126], [3.374, 5.415, 17.916], [4.636, 4.933, 13.371], [5.58, 4.251, 20.926], [4.95, 2.105, 15.214], [5.61, 9.528, 18.701], [3.354, 0.293, 17.463], [7.281, 0.025, 19.25], [2.019, 4.883, 16.815], [2.955, 2.29, 19.834], [6.401, 10.172, 15.702], [8.458, 4.903, 14.488], [3.991, 8.252, 12.424], [4.565, 4.005, 17.518], [0.048, 7.997, 14.241], [6.15, 4.891, 15.421], [1.377, 6.966, 15.168], [2.698, 8.075, 15.99], [4.756, 0.485, 16.045], [7.399, 3.774, 17.865], [6.059, 3.246, 16.585], [6.902, 7.914, 16.783], [7.634, 2.304, 15.828], [9.167, 9.042, 15.035]]}, "structure_after_r2SCAN": {"cell_angstrom": [10.5, 10.5, 30.0], "elements": "O O Si O O Si O Si Si O O O Si O O O O O O O O O O Si O O O O O Si Si O Si Si O O O O Si O O O O Si Si O Si Si Si O O Si Si O Si O O O Si O O O Si O Si O O Si O O O Si O O Hf O O O Hf O Hf O O O O O O Hf O O Hf O O O O O Hf O Hf O Hf O Hf O Hf Hf O Hf Hf Hf O Hf O O Hf O O Hf O Hf O Hf O O O O O O O O Hf Hf O Hf O O O O Hf O Hf O O O O O Nb O O O O O Nb O O O Sr O O Nb O O Nb Nb O Nb Sr O O", "tags": "1011100100000111101111000110011001011110001000101000001011010010000110101212212112111221121111211222112222122221212121221122122111121112222112121111111111111111111111111", "positions_angstrom": [[6.565, 7.533, 11.394], [4.267, 9.809, 8.917], [2.48, 1.586, 11.717], [10.318, 3.348, 13.854], [0.885, 1.945, 11.863], [1.011, 0.326, 6.87], [6.202, 9.382, 6.996], [7.422, 0.092, 12.095], [4.406, 6.244, 7.338], [1.91, 1.123, 5.768], [3.037, 5.492, 7.729], [6.726, 3.792, 5.309], [10.164, 8.204, 6.757], [1.165, 6.523, 10.04], [8.296, 0.688, 13.289], [1.403, 8.624, 12.969], [8.794, 3.099, 11.712], [7.624, 4.59, 7.727], [2.869, 0.249, 12.576], [6.162, 9.741, 12.717], [3.418, 2.811, 12.201], [2.803, 1.205, 10.169], [8.337, 10.475, 7.987], [10.288, 6.881, 9.298], [7.386, 8.302, 9.036], [1.856, 3.996, 9.457], [8.279, 9.511, 11.221], [5.408, 3.419, 7.59], [9.9, 5.67, 8.292], [2.671, 9.184, 12.135], [5.648, 8.204, 12.575], [10.489, 1.35, 7.575], [3.357, 1.663, 6.295], [1.592, 5.085, 10.625], [8.288, 2.269, 6.655], [0.4, 4.511, 11.539], [2.918, 5.288, 11.51], [5.746, 1.593, 17.467], [7.854, 8.09, 10.55], [9.252, 4.658, 5.805], [2.946, 2.609, 7.576], [0.332, 9.541, 6.144], [2.313, 9.184, 10.548], [2.288, 4.052, 7.904], [7.985, 3.82, 6.337], [8.599, 2.178, 9.291], [7.73, 2.619, 10.566], [4.647, 9.438, 7.376], [2.796, 10.262, 9.435], [0.233, 6.815, 6.122], [1.908, 10.267, 8.094], [6.268, 4.406, 8.58], [8.918, 1.454, 7.893], [4.84, 5.424, 5.973], [5.201, 5.89, 14.499], [10.433, 8.205, 8.371], [2.31, 4.421, 13.973], [6.655, 3.76, 10.035], [7.622, 9.087, 7.65], [9.13, 7.096, 10.434], [4.16, 0.255, 6.523], [5.475, 5.844, 8.547], [10.362, 3.162, 12.253], [4.175, 7.852, 7.129], [10.364, 5.351, 6.76], [8.543, 8.26, 6.597], [1.026, 4.237, 6.903], [3.329, 4.34, 12.763], [5.966, 7.229, 13.885], [4.233, 2.712, 5.379], [6.923, 1.334, 11.156], [5.255, 3.833, 5.994], [0.269, 7.958, 20.898], [6.853, 0.936, 24.467], [7.283, 3.118, 20.553], [6.856, 4.436, 24.477], [1.602, 0.934, 24.468], [4.062, 9.35, 15.178], [2.898, 9.677, 24.099], [8.273, 4.757, 20.135], [9.18, 2.334, 17.491], [9.624, 2.684, 22.708], [0.275, 6.251, 18.641], [1.46, 9.422, 15.802], [8.36, 9.467, 19.998], [9.295, 7.936, 24.52], [6.902, 6.183, 22.516], [4.387, 1.079, 19.081], [0.528, 4.366, 20.851], [6.898, 9.686, 22.51], [1.252, 6.246, 20.328], [1.067, 9.927, 18.521], [5.643, 7.822, 20.88], [3.488, 10.104, 20.018], [6.902, 2.693, 22.514], [0.611, 0.886, 20.888], [8.458, 0.393, 15.228], [1.65, 6.18, 22.516], [2.9, 2.68, 24.101], [6.854, 7.937, 24.469], [9.103, 5.619, 17.925], [2.211, 2.088, 15.822], [8.15, 9.683, 24.094], [4.37, 9.679, 22.708], [0.236, 0.934, 22.994], [8.151, 2.682, 24.098], [7.766, 6.888, 18.71], [8.15, 6.183, 24.101], [2.899, 6.178, 24.103], [0.235, 7.933, 22.995], [4.044, 7.93, 24.526], [1.236, 3.674, 15.45], [4.048, 4.428, 24.528], [8.799, 6.482, 16.221], [5.484, 7.93, 22.998], [2.684, 7.743, 20.292], [4.373, 6.181, 22.715], [1.381, 0.61, 16.983], [1.602, 7.93, 24.471], [0.239, 4.434, 22.998], [8.444, 1.906, 19.407], [1.458, 9.514, 20.368], [9.295, 0.931, 24.519], [9.622, 9.684, 22.702], [0.551, 2.173, 18.348], [4.043, 0.925, 24.521], [1.653, 2.69, 22.514], [9.694, 6.778, 13.372], [4.181, 6.489, 15.595], [9.974, 4.019, 16.637], [4.391, 8.285, 19.442], [5.489, 4.433, 23.002], [2.813, 5.173, 19.429], [1.287, 2.616, 20.226], [8.301, 0.258, 17.434], [4.375, 2.683, 22.714], [1.648, 9.681, 22.512], [9.298, 4.431, 24.522], [5.484, 0.931, 22.996], [6.049, 1.324, 20.283], [6.695, 6.18, 20.222], [1.606, 4.433, 24.476], [3.157, 7.661, 17.656], [9.623, 6.183, 22.712], [5.192, 6.512, 18.685], [10.157, 1.202, 16.02], [3.576, 5.47, 17.821], [4.744, 4.967, 13.262], [5.758, 4.406, 20.755], [5.122, 2.152, 15.072], [5.77, 9.635, 18.572], [3.51, 0.364, 17.314], [7.445, 0.106, 19.137], [2.206, 4.889, 16.763], [3.132, 2.397, 19.677], [6.529, 10.207, 15.629], [8.576, 4.906, 14.428], [4.031, 8.288, 12.373], [4.747, 4.034, 17.468], [0.109, 7.979, 14.251], [6.265, 4.944, 15.319], [1.44, 6.949, 15.173], [2.799, 8.1, 15.888], [4.88, 0.523, 15.88], [7.554, 3.846, 17.742], [6.211, 3.269, 16.485], [6.966, 7.913, 16.675], [7.799, 2.378, 15.716], [9.239, 9.072, 14.98]]}, "run_times": ["melt and quench of 2 cells with the learned potential PET-MAD, 64 runs (169 atoms): 2,205 to 4,944 s each on 4 vCPUs (AMD EPYC, Intel Xeon).", "r²SCAN relaxation, 128 runs (169 atoms): 111 to 1,099 s each on 16 vCPUs (AMD EPYC, Intel Xeon).", "HSE06 single point, 4 runs (169 atoms): 455 to 618 s each on 16 vCPUs (AMD EPYC)."]}